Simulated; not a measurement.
{"film": "hydrogenated amorphous silicon, with 10% H", "gas": "NH₃", "bond": "Si–Si", "reaction": "Si–Si + NH₃ → Si–NH₂ + H–Si", "method": "Plane-wave PAW DFT in VASP 6.6.1, at Γ, in fixed periodic cells with one molecule and no spin. The learned potential PET-MAD, with D3(BJ), proposed paths from each bond's roomiest sides, chose the bonds that DFT repeats, and chose the optimiser's steps. r²SCAN+rVV10 converged every minimum and saddle on its own forces at 400 eV, and relaxed down both sides of each saddle. Vibrations, and the energies that an outcome or a doubt quotes, are also at those settings. The other energies are single points at those structures, at 600 eV and with harder PAW datasets for most non-metals, in r²SCAN+rVV10, r²SCAN, rev-vdW-DF2 and PBE0-D3(BJ), of which the last three may prefer other structures. The top and the products were also tried as a triplet and with opposed spins, in r²SCAN+rVV10.", "cells": "The film is modelled by 6 periodic cells, with no surface, which were chosen from 20 for a low energy, a wide gap and few dangling bonds. First learned NEP potentials quenched them from the melt at a median of about 20 K/ps and a chosen density, with springs against gas molecules, and the learned PET-MAD-S 1.6 annealed those. r²SCAN, in an earlier build of our DFT code, then aged each by keeping whichever of over 100 local disturbances lowered it, and r²SCAN+rVV10 relaxed it to zero stress. This record uses 3 of them, with their atoms relaxed again in VASP.", "atoms_in_a_cell": {"H": 12, "Si": 108}, "check_against_measurements": "These reactions missed our check against the literature, which is thin, and covers only H₂O and H₂ at Si–O, Ge–O, Si–Si and Si–N. With zero-point energies, r²SCAN+rVV10's lowest energies of reaction were 0.5 to 1.6 eV under four measured enthalpies, in silica, a sodium silicate and amorphous silicon, with one sign right. That mean error of 1.1 eV, or 530% of their size, misses both our first mark of 35% and the looser 0.3 eV that replaced it. Looking afterwards, we found each measured value between our lowest and typical ones, so these quickly made cells' most strained bonds are probably weaker than those that such measurements see. Only two of three measured orders were right, as H₂ came out harder to free from silicon than from its nitride. Two barriers met their mark of 25% on average, which says little: H₂'s release from silicon was 36% too high, and SiO₂'s typical barrier for H₂O matched a value that a model only extrapolates from the growth of cracks.", "known_errors": "In 14 such reactions of small molecules, all four functionals put the top too low against CCSD(T), by 0.16 to 0.23 eV on average (12 to 18%). So their agreement doesn't bound the error, and a rate may be 10³ to 10⁴ times too high at 25 °C, though tunnelling would raise the true one. Their energies of reaction were 0.03 to 0.05 eV off (4 to 8%). At 26 bonds in films, none of them a sulphide or selenide, our second DFT code agreed in r²SCAN+rVV10 to about 0.01 eV (1 to 2%). So did a 2×2×2 mesh, but for In₂O₃ and silicon's Si–Si, where it was 0.05 to 0.08 eV higher (3 to 13%). The search can miss the molecule's lowest pose near a bond, which leaves a barrier too low. The rest is by the learned potential. In a cell twice as wide, tops moved by 0.05 eV on average (3%) and products by 0.08 eV (13%), mostly down. The choice of random bonds leaves a typical value unsure by about 0.2 eV (11% of a top, and 27% of an energy of reaction), and a lowest value depends on these cells' few most strained bonds. In eight cases of silicon's compounds with no metal, a search with twice the effort moved no lowest or median top or energy of reaction by over 0.07 eV (7% of their mean size).", "definitions": "The molecule H–Y splits across one of the film's bonds M–X, to give M–Y and X–H. Here M is Si, X is Si, and Y is the molecule's N. Energies over the free gas include the strain of making room in a cell of fixed volume, which a surface would spare, and which can outweigh the bonds' own energies in a dense film or for a large molecule. The molecule reacts alone, inside the film. A second molecule, a surface, a charge or a radical can lower the barrier greatly. Other reactions, as where H goes to an atom that isn't bonded to M, weren't searched, and may be easier or end lower. These products too may lie lower once they have moved further apart. The top is the path's highest saddle, and the barrier counts from the lowest minimum found before it, which is usually the intact molecule near the bond or bound to M. Its way through the film to that minimum isn't included, and may be the slower step. The potential also proposed other forms of the molecule and of the products near the path's two ends, and the ways between those and the path weren't followed. The energy of reaction is that of the products' lowest form found. Where the film relaxed lower once the gas was taken away, energies count from that. Rates are for one bond, by harmonic transition-state theory, with no tunnelling or back reaction. Only the molecule, M, X and X's own H vibrate, none more softly than 60 cm⁻¹. A prefactor goes with the barrier as given, and so holds the zero-point term. The rate at 1 bar is the rate once there times the chance that a molecule is there, in equilibrium with an ideal gas, and free energies have each gas at 1 bar. The film needn't last at these temperatures.", "search": "The cells have 1260 such bonds, counting each from both ends. The potential searched 24 at random, and 24 more whose tops or products were their cell's lowest in a quicker look at the rest. At the random ones it found products that didn't last at 10, other bonds reacting too or instead at 7, a saddle at 6 and no path at 1. Those counts aren't DFT's.", "summary_eV": {"the lowest top over the free gas": {"r²SCAN+rVV10": 0.27, "r²SCAN": 0.48, "rev-vdW-DF2": 0.44, "PBE0-D3(BJ)": 0.13}, "the lowest energy of reaction": {"r²SCAN+rVV10": -0.66, "r²SCAN": -0.43, "rev-vdW-DF2": -0.53, "PBE0-D3(BJ)": -0.82}, "a typical top over the free gas": {"r²SCAN+rVV10": 3.61, "r²SCAN": 3.88, "rev-vdW-DF2": 3.38, "PBE0-D3(BJ)": 3.46, "note": "It's over 3 bonds. The potential found a path of this reaction's own at only 6 of 24 random bonds. A doubt at one of them: The path's stretches weren't all joined by saddles' own descents, so it may have a further hump."}, "a typical barrier": {"r²SCAN+rVV10": 2.57, "r²SCAN": 2.58, "rev-vdW-DF2": 2.39, "PBE0-D3(BJ)": 2.59, "note": "It's over 3 bonds. The potential found a path of this reaction's own at only 6 of 24 random bonds. A doubt at one of them: The path's stretches weren't all joined by saddles' own descents, so it may have a further hump."}, "a typical energy of reaction": {"r²SCAN+rVV10": 1.46, "r²SCAN": 1.71, "rev-vdW-DF2": 1.4, "PBE0-D3(BJ)": 1.34, "note": "It's over 3 bonds. The potential found a path of this reaction's own at only 6 of 24 random bonds. "}}, "methods_agree_on": {"the sign of the lowest energy of reaction": true, "the sign of a typical energy of reaction": true, "the order of the bonds' tops": false, "the order of their energies of reaction": true}, "bonds": [{"cell": 1, "atoms_M_and_X": [41, 101], "chosen_for": "being typical", "outcome": "The path has one saddle. The products' lowest form is 1.19 eV under the path's own end.", "over_the_free_gas_and_the_bare_film_eV": {"before the top": {"r²SCAN+rVV10": -0.13, "r²SCAN": 0.12, "rev-vdW-DF2": -0.11, "PBE0-D3(BJ)": -0.18}, "top": {"r²SCAN+rVV10": 4.76, "r²SCAN": 5.03, "rev-vdW-DF2": 4.42, "PBE0-D3(BJ)": 4.67}, "products": {"r²SCAN+rVV10": 1.42, "r²SCAN": 1.68, "rev-vdW-DF2": 1.35, "PBE0-D3(BJ)": 1.3}}, "barrier_eV": {"r²SCAN+rVV10": 4.89, "r²SCAN": 4.91, "rev-vdW-DF2": 4.52, "PBE0-D3(BJ)": 4.85}, "r²SCAN+rVV10": {"zero-point_energies_to_add_eV": {"before the top": 0.07, "top": -0.08, "products": 0.0}, "top's_imaginary_wavenumber_with_the_rest_of_the_film_held_per_cm": 1057, "bare_film": {"M's_neighbours_Å": "Si 2.33, Si 2.34, Si 2.38, Si 2.41", "X's_neighbours_Å": "Si 2.31, Si 2.33, Si 2.33, Si 2.35", "angles_at_X_from_M_degrees": [98, 99, 102], "distances_Å": {"M–X": 2.33}, "Bader_charges": {"M": -0.01, "X": 0.17}, "gap_at_Γ_eV": {"r²SCAN+rVV10": 1.17, "PBE0-D3(BJ)": 2.23}}, "before the top": {"distances_Å": {"M–X": 2.32, "M–Y": 5.36, "Y–H": 1.02, "X–H": 4.38}, "Bader_charges": {"M": -0.08, "X": 0.22, "Y": -1.2, "H": 0.4}, "Y's_neighbours_Å": "H 1.02, H 1.02, H 1.02", "gap_at_Γ_eV": {"r²SCAN+rVV10": 1.16, "PBE0-D3(BJ)": 2.23}}, "top": {"distances_Å": {"M–X": 2.7, "M–Y": 2.66, "Y–H": 1.55, "X–H": 1.71}, "Bader_charges": {"M": 0.15, "X": 0.15, "Y": -1.51, "H": -0.53}, "other_bonds_changed": {"made": {"Si(M)–H(H)": 1, "Si–N(Y)": 1}}, "gap_at_Γ_eV": {"r²SCAN+rVV10": 0.83, "PBE0-D3(BJ)": 1.85}}, "products": {"distances_Å": {"M–X": 3.36, "M–Y": 1.81, "Y–H": 3.48, "X–H": 1.54}, "Bader_charges": {"M": 0.44, "X": 1.38, "Y": -1.67, "H": -0.62}, "Y's_neighbours_Å": "H 1.03, H 1.03, Si 1.81, Si 2.00", "other_bonds_changed": {"made": {"Si(X)–N(Y)": 1}}, "gap_at_Γ_eV": {"r²SCAN+rVV10": 1.04, "PBE0-D3(BJ)": 2.1}}, "atoms_about_M_at_the_top_Å": "Si(M) 0.00 0.00 0.00; H(H) 1.34 0.44 -0.92; Si -0.39 -1.67 1.55; Si -1.39 0.23 -1.93; Si 0.27 2.19 1.11; N(Y) 1.12 1.84 -1.55; Si(X) 2.02 -1.03 -1.46; H 0.74 2.57 -0.96; H 2.13 1.99 -1.55; Si 0.19 1.54 -3.13; Si 3.09 -1.87 0.43; Si 0.82 -2.93 -2.00; Si 2.45 0.46 -3.34; Si -0.77 3.58 -2.35; Si 2.83 4.29 -1.45; Si 3.50 2.61 -3.14", "rates": {"25 °C": {"log10_prefactor_per_s": 14.3, "log10_rate_once_there_per_s": -68.3, "log10_rate_at_1_bar_per_s": -74.2, "its_range_over_the_methods": [-78.7, -68.4], "free_energy_of_reaction_eV": 1.89}, "400 °C": {"log10_prefactor_per_s": 12.7, "log10_rate_once_there_per_s": -23.9, "log10_rate_at_1_bar_per_s": -30.3, "its_range_over_the_methods": [-32.3, -27.7], "free_energy_of_reaction_eV": 2.54}, "900 °C": {"log10_prefactor_per_s": 12.2, "log10_rate_once_there_per_s": -8.8, "log10_rate_at_1_bar_per_s": -15.1, "its_range_over_the_methods": [-16.3, -13.6], "free_energy_of_reaction_eV": 3.35}}}}, {"cell": 1, "atoms_M_and_X": [65, 43], "chosen_for": "being typical", "outcome": "The path has one saddle. The barrier counts from another minimum of the molecule's, which lies 0.27 eV under the path's start. The molecule rests on another atom than M, and the barrier includes its move from there, where it may split more easily.", "over_the_free_gas_and_the_bare_film_eV": {"before the top": {"r²SCAN+rVV10": 1.3, "r²SCAN": 1.56, "rev-vdW-DF2": 1.24, "PBE0-D3(BJ)": 1.07}, "top": {"r²SCAN+rVV10": 3.32, "r²SCAN": 3.58, "rev-vdW-DF2": 3.13, "PBE0-D3(BJ)": 3.23}, "products": {"r²SCAN+rVV10": 2.2, "r²SCAN": 2.44, "rev-vdW-DF2": 2.1, "PBE0-D3(BJ)": 2.16}}, "barrier_eV": {"r²SCAN+rVV10": 2.03, "r²SCAN": 2.02, "rev-vdW-DF2": 1.89, "PBE0-D3(BJ)": 2.16}, "r²SCAN+rVV10": {"zero-point_energies_to_add_eV": {"before the top": 0.13, "top": -0.12, "products": -0.05}, "top's_imaginary_wavenumber_with_the_rest_of_the_film_held_per_cm": 813, "bare_film": {"M's_neighbours_Å": "Si 2.35, Si 2.36, Si 2.41, Si 2.42", "X's_neighbours_Å": "Si 2.36, Si 2.36, Si 2.37, Si 2.39", "angles_at_X_from_M_degrees": [88, 102, 111], "distances_Å": {"M–X": 2.36}, "Bader_charges": {"M": 0.0, "X": 0.04}, "gap_at_Γ_eV": {"r²SCAN+rVV10": 1.17, "PBE0-D3(BJ)": 2.23}}, "before the top": {"distances_Å": {"M–X": 2.37, "M–Y": 3.07, "Y–H": 1.03, "X–H": 4.36}, "Bader_charges": {"M": -0.14, "X": 0.04, "Y": -1.42, "H": 0.42}, "Y's_neighbours_Å": "H 1.03, H 1.03, H 1.03, Si 2.00", "other_bonds_changed": {"made": {"Si–N(Y)": 1}}, "gap_at_Γ_eV": {"r²SCAN+rVV10": 1.14, "PBE0-D3(BJ)": 2.21}}, "top": {"distances_Å": {"M–X": 2.62, "M–Y": 2.57, "Y–H": 1.67, "X–H": 1.72}, "Bader_charges": {"M": 0.08, "X": 0.08, "Y": -1.47, "H": -0.33}, "other_bonds_changed": {"made": {"Si–N(Y)": 1}}, "gap_at_Γ_eV": {"r²SCAN+rVV10": 1.2, "PBE0-D3(BJ)": 2.23}}, "products": {"distances_Å": {"M–X": 3.34, "M–Y": 1.93, "Y–H": 2.49, "X–H": 1.55}, "Bader_charges": {"M": 0.77, "X": 0.4, "Y": -1.68, "H": -0.63}, "other_bonds_changed": {"made": {"Si(M)–Si": 1, "Si–N(Y)": 1}}, "gap_at_Γ_eV": {"r²SCAN+rVV10": 0.53, "PBE0-D3(BJ)": 1.39}}, "atoms_about_M_at_the_top_Å": "Si(M) 0.00 0.00 0.00; H(H) -0.78 0.39 1.67; Si 0.45 -0.47 -2.22; Si -0.11 2.42 -0.07; Si 0.47 -1.66 1.80; H 1.45 0.54 2.05; N(Y) 0.65 0.08 2.48; Si(X) -2.38 0.27 1.06; Si -2.43 2.31 -0.12; H 0.67 0.29 3.49; Si 2.51 2.35 2.15; Si -3.57 -1.81 0.66; Si -2.16 0.54 3.41; Si -1.12 -1.58 3.68; H -4.52 1.71 1.28", "rates": {"25 °C": {"log10_prefactor_per_s": 17.1, "log10_rate_once_there_per_s": -17.2, "log10_rate_at_1_bar_per_s": -49.1, "its_range_over_the_methods": [-53.4, -45.8], "free_energy_of_reaction_eV": 2.62}, "400 °C": {"log10_prefactor_per_s": 15.1, "log10_rate_once_there_per_s": -0.1, "log10_rate_at_1_bar_per_s": -19.1, "its_range_over_the_methods": [-21.0, -17.6], "free_energy_of_reaction_eV": 3.25}, "900 °C": {"log10_prefactor_per_s": 14.6, "log10_rate_once_there_per_s": 5.9, "log10_rate_at_1_bar_per_s": -8.6, "its_range_over_the_methods": [-9.7, -7.7], "free_energy_of_reaction_eV": 4.02}}}, "doubts": ["Some of these results are doubtful; see the notes after them."], "notes_on_the_results": {"doubts": ["The path's stretches weren't all joined by saddles' own descents, so it may have a further hump."]}}, {"cell": 1, "atoms_M_and_X": [115, 64], "chosen_for": "a low top", "outcome": "The path has 2 saddles. The barrier counts from another minimum of the molecule's, which lies 1.42 eV under the path's start. The molecule rests on another atom than M, and the barrier includes its move from there, where it may split more easily. With the rest of the film held, the reacting atoms have no unstable vibration at the top, so their softest stands in for it, and any rate is rougher. The products' lowest form is 0.06 eV under the path's own end.", "over_the_free_gas_and_the_bare_film_eV": {"before the top": {"r²SCAN+rVV10": -1.16, "r²SCAN": -0.9, "rev-vdW-DF2": -1.15, "PBE0-D3(BJ)": -1.35}, "top": {"r²SCAN+rVV10": 0.31, "r²SCAN": 0.57, "rev-vdW-DF2": 0.31, "PBE0-D3(BJ)": 0.23}, "products": {"r²SCAN+rVV10": -0.6, "r²SCAN": -0.4, "rev-vdW-DF2": -0.41, "PBE0-D3(BJ)": -0.67}}, "barrier_eV": {"r²SCAN+rVV10": 1.47, "r²SCAN": 1.46, "rev-vdW-DF2": 1.46, "PBE0-D3(BJ)": 1.58}, "r²SCAN+rVV10": {"zero-point_energies_to_add_eV": {"before the top": 0.12, "top": 0.1, "products": -0.03}, "each_step's_start,_saddle_and_end_over_the_path's_start,_at_the_search's_settings,_eV": [[0.0, 0.05, -0.18], [-0.18, -0.06, -0.8]], "bare_film": {"M's_neighbours_Å": "H 1.49, Si 2.37, Si 2.42, Si 2.48", "X's_neighbours_Å": "Si 2.34, Si 2.39, Si 2.44, Si 2.48", "angles_at_X_from_M_degrees": [101, 118, 126], "distances_Å": {"M–X": 2.48}, "Bader_charges": {"M": 0.75, "X": 0.0}, "gap_at_Γ_eV": {"r²SCAN+rVV10": 1.17, "PBE0-D3(BJ)": 2.23}}, "before the top": {"distances_Å": {"M–X": 2.49, "M–Y": 4.03, "Y–H": 1.03, "X–H": 3.89}, "Bader_charges": {"M": 0.62, "X": -0.05, "Y": -1.41, "H": 0.47}, "Y's_neighbours_Å": "H 1.03, H 1.03, H 1.03, Si 1.94", "other_bonds_changed": {"made": {"Si–N(Y)": 1}}, "gap_at_Γ_eV": {"r²SCAN+rVV10": 1.05, "PBE0-D3(BJ)": 2.08}}, "top": {"distances_Å": {"M–X": 2.93, "M–Y": 1.98, "Y–H": 1.03, "X–H": 2.94}, "Bader_charges": {"M": 1.14, "X": 0.05, "Y": -1.4, "H": 0.46}, "gap_at_Γ_eV": {"r²SCAN+rVV10": 1.15, "PBE0-D3(BJ)": 2.2}}, "products": {"distances_Å": {"M–X": 4.18, "M–Y": 1.71, "Y–H": 2.65, "X–H": 1.5}, "Bader_charges": {"M": 1.66, "X": 0.55, "Y": -1.64, "H": -0.64}, "Y's_neighbours_Å": "H 1.01, H 1.01, Si 1.71", "gap_at_Γ_eV": {"r²SCAN+rVV10": 1.14, "PBE0-D3(BJ)": 2.2}}, "atoms_about_M_at_the_top_Å": "Si(M) 0.00 0.00 0.00; H 0.69 -1.25 0.50; N(Y) 0.73 0.81 1.66; Si 1.14 0.36 -2.02; Si -1.74 -1.37 -0.97; H -0.01 0.84 2.36; H 1.51 0.26 2.03; H(H) 1.04 1.78 1.51; H 2.79 -0.74 0.28; Si(X) -1.45 2.54 0.15; H -1.79 0.55 2.50; H 3.25 1.55 1.23; Si -3.67 1.84 0.36; Si -1.49 4.17 -1.61; Si -1.34 4.14 1.99", "rates": {"25 °C": {"log10_prefactor_per_s": 12.6, "log10_rate_once_there_per_s": -12.2, "log10_rate_at_1_bar_per_s": -12.2, "its_range_over_the_methods": [-14.0, -12.0], "free_energy_of_reaction_eV": -0.2}, "400 °C": {"log10_prefactor_per_s": 12.6, "log10_rate_once_there_per_s": 1.6, "log10_rate_at_1_bar_per_s": 1.5, "its_range_over_the_methods": [0.1, 1.5], "free_energy_of_reaction_eV": 0.36}, "900 °C": {"log10_prefactor_per_s": 12.6, "log10_rate_once_there_per_s": 6.3, "log10_rate_at_1_bar_per_s": 3.5, "its_range_over_the_methods": [2.4, 3.8], "free_energy_of_reaction_eV": 1.04}}}}, {"cell": 2, "atoms_M_and_X": [74, 50], "chosen_for": "a low top", "outcome": "The path has 2 saddles. The barrier counts from another minimum of the molecule's, which lies 0.31 eV under the path's start. The products' lowest form is 0.56 eV under the path's own end.", "over_the_free_gas_and_the_bare_film_eV": {"before the top": {"r²SCAN+rVV10": 0.03, "r²SCAN": 0.31, "rev-vdW-DF2": 0.0, "PBE0-D3(BJ)": -0.11}, "top": {"r²SCAN+rVV10": 0.55, "r²SCAN": 0.79, "rev-vdW-DF2": 0.63, "PBE0-D3(BJ)": 0.47}, "products": {"r²SCAN+rVV10": -0.66, "r²SCAN": -0.43, "rev-vdW-DF2": -0.53, "PBE0-D3(BJ)": -0.82}}, "barrier_eV": {"r²SCAN+rVV10": 0.52, "r²SCAN": 0.48, "rev-vdW-DF2": 0.63, "PBE0-D3(BJ)": 0.58}, "r²SCAN+rVV10": {"zero-point_energies_to_add_eV": {"before the top": 0.06, "top": -0.1, "products": -0.02}, "top's_imaginary_wavenumber_with_the_rest_of_the_film_held_per_cm": 934, "each_step's_start,_saddle_and_end_over_the_path's_start,_at_the_search's_settings,_eV": [[0.0, 0.07, -0.27], [-0.27, 0.19, -0.46]], "bare_film": {"M's_neighbours_Å": "Si 2.34, Si 2.41, Si 2.45, Si 2.49", "X's_neighbours_Å": "Si 2.35, Si 2.36, Si 2.42, Si 2.49", "angles_at_X_from_M_degrees": [82, 111, 132], "distances_Å": {"M–X": 2.49}, "Bader_charges": {"M": -0.03, "X": -0.03}, "gap_at_Γ_eV": {"r²SCAN+rVV10": 1.36, "PBE0-D3(BJ)": 2.44}}, "before the top": {"distances_Å": {"M–X": 2.51, "M–Y": 3.48, "Y–H": 1.02, "X–H": 3.96}, "Bader_charges": {"M": -0.07, "X": -0.03, "Y": -1.21, "H": 0.39}, "Y's_neighbours_Å": "H 1.02, H 1.02, H 1.02", "gap_at_Γ_eV": {"r²SCAN+rVV10": 1.35, "PBE0-D3(BJ)": 2.44}}, "top": {"distances_Å": {"M–X": 3.69, "M–Y": 1.78, "Y–H": 1.43, "X–H": 1.66}, "Bader_charges": {"M": 0.6, "X": 0.26, "Y": -1.51, "H": -0.17}, "gap_at_Γ_eV": {"r²SCAN+rVV10": 1.19, "PBE0-D3(BJ)": 2.27}}, "products": {"distances_Å": {"M–X": 3.87, "M–Y": 1.75, "Y–H": 4.71, "X–H": 1.51}, "Bader_charges": {"M": 0.84, "X": 0.53, "Y": -1.6, "H": -0.64}, "Y's_neighbours_Å": "H 1.02, H 1.02, Si 1.75", "gap_at_Γ_eV": {"r²SCAN+rVV10": 1.32, "PBE0-D3(BJ)": 2.39}}, "atoms_about_M_at_the_top_Å": "Si(M) 0.00 0.00 0.00; N(Y) -0.21 -1.77 -0.09; Si 0.74 0.22 -2.17; Si -2.19 0.79 -0.04; H -0.41 -2.16 -1.01; H(H) 1.16 -2.13 0.11; H -0.80 -2.22 0.62; Si 1.99 0.55 1.38; H -1.64 0.27 2.47; Si 2.78 -0.75 -1.85; Si(X) 2.75 -2.45 -0.27; Si 3.76 -2.34 1.81; Si 1.96 -4.60 -0.50", "rates": {"25 °C": {"log10_prefactor_per_s": 14.9, "log10_rate_once_there_per_s": 6.1, "log10_rate_at_1_bar_per_s": -2.6, "its_range_over_the_methods": [-6.6, -1.1], "free_energy_of_reaction_eV": -0.24}, "400 °C": {"log10_prefactor_per_s": 13.3, "log10_rate_once_there_per_s": 9.4, "log10_rate_at_1_bar_per_s": 1.6, "its_range_over_the_methods": [-0.2, 2.2], "free_energy_of_reaction_eV": 0.35}, "900 °C": {"log10_prefactor_per_s": 12.8, "log10_rate_once_there_per_s": 10.5, "log10_rate_at_1_bar_per_s": 3.3, "its_range_over_the_methods": [2.3, 3.7], "free_energy_of_reaction_eV": 1.07}}}}, {"cell": 3, "atoms_M_and_X": [89, 78], "chosen_for": "low products", "outcome": "The path has 2 saddles. The barrier counts from another minimum of the molecule's, which lies 1.19 eV under the path's start. The molecule rests on another atom than M, and the barrier includes its move from there, where it may split more easily. By its atoms' positions, the film at the minimum before the top is in another of this cell's known forms, which with no gas lies 1.05 eV under this bond's reference, so that energy counts from that form. By its atoms' positions, the film at the products is in another of this cell's known forms, which with no gas lies 1.05 eV under this bond's reference, so that energy counts from that form. The steps' energies, and any difference from the path's start or end, don't allow for that.", "over_the_free_gas_and_the_bare_film_eV": {"top": {"r²SCAN+rVV10": 0.27, "r²SCAN": 0.48, "rev-vdW-DF2": 0.44, "PBE0-D3(BJ)": 0.13}, "products": {"r²SCAN+rVV10": -0.61, "r²SCAN": -0.41, "rev-vdW-DF2": -0.42, "PBE0-D3(BJ)": -0.63}}, "r²SCAN+rVV10": {"zero-point_energies_to_add_eV": {"before the top": 0.1, "top": -0.05, "products": -0.02}, "top's_imaginary_wavenumber_with_the_rest_of_the_film_held_per_cm": 1091, "each_step's_start,_saddle_and_end_over_the_path's_start,_at_the_search's_settings,_eV": [[0.0, 0.67, 0.55], [0.55, 0.69, -1.25]], "bare_film": {"M's_neighbours_Å": "H 1.51, Si 2.37, Si 2.43, Si 2.45", "X's_neighbours_Å": "Si 2.34, Si 2.35, Si 2.45, Si 2.46", "angles_at_X_from_M_degrees": [109, 119, 122], "distances_Å": {"M–X": 2.45}, "Bader_charges": {"M": 0.44, "X": 0.04}, "gap_at_Γ_eV": {"r²SCAN+rVV10": 1.25, "PBE0-D3(BJ)": 2.33}}, "before the top": {"distances_Å": {"M–X": 2.47, "M–Y": 3.64, "Y–H": 1.02, "X–H": 5.87}, "Bader_charges": {"M": 0.55, "X": 0.03, "Y": -1.32, "H": 0.44}, "other_bonds_changed": {"made": {"Si–N(Y)": 1}}, "gap_at_Γ_eV": {"r²SCAN+rVV10": 1.14, "PBE0-D3(BJ)": 2.19}}, "top": {"distances_Å": {"M–X": 3.39, "M–Y": 1.78, "Y–H": 1.3, "X–H": 1.83}, "Bader_charges": {"M": 0.84, "X": 0.29, "Y": -1.51, "H": 0.17}, "gap_at_Γ_eV": {"r²SCAN+rVV10": 1.06, "PBE0-D3(BJ)": 2.13}}, "products": {"distances_Å": {"M–X": 4.02, "M–Y": 1.73, "Y–H": 4.34, "X–H": 1.49}, "Bader_charges": {"M": 1.57, "X": 0.63, "Y": -1.62, "H": -0.64}, "Y's_neighbours_Å": "H 1.02, H 1.02, Si 1.73", "gap_at_Γ_eV": {"r²SCAN+rVV10": 1.24, "PBE0-D3(BJ)": 2.33}}, "atoms_about_M_at_the_top_Å": "Si(M) 0.00 0.00 0.00; H -0.53 1.33 -0.45; N(Y) -0.15 0.19 1.77; Si -1.14 -1.55 -1.17; H(H) -0.82 1.29 1.66; Si 2.17 -0.02 -0.73; H 0.72 0.38 2.29; H -0.68 -0.53 2.28; Si(X) -1.62 2.80 1.01; Si -0.56 4.51 -0.14; Si -2.39 1.08 4.12; Si -1.92 3.19 3.25; Si -3.53 3.52 -0.26", "rates": {"25 °C": {"log10_prefactor_per_s": 14.4, "its_range_over_the_methods": [-2.9, 2.0], "free_energy_of_reaction_eV": -0.2}, "400 °C": {"log10_prefactor_per_s": 13.0, "log10_rate_at_1_bar_per_s": 3.1, "its_range_over_the_methods": [1.5, 4.1], "free_energy_of_reaction_eV": 0.37}, "900 °C": {"log10_prefactor_per_s": 12.5, "log10_rate_at_1_bar_per_s": 4.0, "its_range_over_the_methods": [3.1, 4.6], "free_energy_of_reaction_eV": 1.07}}}}, {"cell": 3, "atoms_M_and_X": [106, 111], "chosen_for": "being typical", "outcome": "The path has 2 saddles. The barrier counts from another minimum of the molecule's, which lies 0.31 eV under the path's start. The molecule rests on another atom than M, and the barrier includes its move from there, where it may split more easily. The products' lowest form is 1.33 eV under the path's own end.", "over_the_free_gas_and_the_bare_film_eV": {"before the top": {"r²SCAN+rVV10": 1.95, "r²SCAN": 2.21, "rev-vdW-DF2": 1.84, "PBE0-D3(BJ)": 1.71}, "top": {"r²SCAN+rVV10": 2.75, "r²SCAN": 3.03, "rev-vdW-DF2": 2.59, "PBE0-D3(BJ)": 2.47}, "products": {"r²SCAN+rVV10": 0.77, "r²SCAN": 1.02, "rev-vdW-DF2": 0.76, "PBE0-D3(BJ)": 0.57}}, "barrier_eV": {"r²SCAN+rVV10": 0.8, "r²SCAN": 0.81, "rev-vdW-DF2": 0.76, "PBE0-D3(BJ)": 0.75}, "r²SCAN+rVV10": {"zero-point_energies_to_add_eV": {"before the top": 0.12, "top": 0.12, "products": 0.0}, "top's_imaginary_wavenumber_with_the_rest_of_the_film_held_per_cm": 201, "each_step's_start,_saddle_and_end_over_the_path's_start,_at_the_search's_settings,_eV": [[0.0, 0.49, -0.34], [-0.34, 0.29, -0.17]], "bare_film": {"M's_neighbours_Å": "Si 2.35, Si 2.35, Si 2.37, Si 2.45", "X's_neighbours_Å": "Si 2.37, Si 2.37, Si 2.38, Si 2.38", "angles_at_X_from_M_degrees": [90, 96, 116], "distances_Å": {"M–X": 2.37}, "Bader_charges": {"M": 0.0, "X": 0.03}, "gap_at_Γ_eV": {"r²SCAN+rVV10": 1.25, "PBE0-D3(BJ)": 2.33}}, "before the top": {"distances_Å": {"M–X": 2.41, "M–Y": 3.12, "Y–H": 1.03, "X–H": 3.73}, "Bader_charges": {"M": -0.02, "X": -0.02, "Y": -1.42, "H": 0.4}, "Y's_neighbours_Å": "H 1.03, H 1.03, H 1.03, Si 1.94", "other_bonds_changed": {"made": {"Si–N(Y)": 1}}, "gap_at_Γ_eV": {"r²SCAN+rVV10": 1.24, "PBE0-D3(BJ)": 2.3}}, "top": {"distances_Å": {"M–X": 3.07, "M–Y": 1.9, "Y–H": 1.03, "X–H": 2.97}, "Bader_charges": {"M": 0.62, "X": -0.26, "Y": -1.45, "H": 0.41}, "gap_at_Γ_eV": {"r²SCAN+rVV10": 0.67, "PBE0-D3(BJ)": 1.64}}, "products": {"distances_Å": {"M–X": 3.38, "M–Y": 1.81, "Y–H": 3.5, "X–H": 1.55}, "Bader_charges": {"M": 0.58, "X": 1.3, "Y": -1.67, "H": -0.64}, "Y's_neighbours_Å": "H 1.03, H 1.03, Si 1.81, Si 2.00", "other_bonds_changed": {"made": {"Si(X)–N(Y)": 1}}, "gap_at_Γ_eV": {"r²SCAN+rVV10": 1.24, "PBE0-D3(BJ)": 2.31}}, "atoms_about_M_at_the_top_Å": "Si(M) 0.00 0.00 0.00; N(Y) -0.04 1.24 1.44; Si -2.26 0.69 -0.31; Si 1.18 1.87 -0.93; H(H) 0.89 1.29 1.88; H -0.26 2.19 1.12; H -0.71 0.99 2.17; Si 1.44 -2.02 -0.45; Si(X) 0.19 -1.48 2.68; Si -1.74 -2.28 1.67; Si 2.11 -2.46 1.78; Si 2.79 2.33 0.78; Si -2.74 2.36 1.41; Si 0.96 0.37 3.99; Si 2.94 0.91 2.74", "rates": {"25 °C": {"log10_prefactor_per_s": 12.7, "log10_rate_once_there_per_s": -0.9, "log10_rate_at_1_bar_per_s": -43.8, "its_range_over_the_methods": [-48.4, -39.0], "free_energy_of_reaction_eV": 1.24}, "400 °C": {"log10_prefactor_per_s": 12.7, "log10_rate_once_there_per_s": 6.7, "log10_rate_at_1_bar_per_s": -17.2, "its_range_over_the_methods": [-19.2, -15.0], "free_energy_of_reaction_eV": 1.89}, "900 °C": {"log10_prefactor_per_s": 12.7, "log10_rate_once_there_per_s": 9.2, "log10_rate_at_1_bar_per_s": -8.0, "its_range_over_the_methods": [-9.2, -6.8], "free_energy_of_reaction_eV": 2.71}}}}], "run_times": ["r²SCAN+rVV10 relaxation of the film alone, in VASP, 3 runs (120 atoms): 260 to 339 s each on 16 vCPUs (AMD EPYC, Intel Xeon).", "a search for the reaction's paths with the learned potential PET-MAD and D3(BJ), 3 runs (124 atoms): 6,833 to 8,974 s each on 8 vCPUs (AMD EPYC).", "r²SCAN+rVV10 search for the saddle and its two sides, in VASP, with the learned potential PET-MAD choosing the steps, 6 runs (124 atoms): 3,421 to 9,088 s each on 16 vCPUs (AMD EPYC).", "r²SCAN+rVV10 relaxation of the products, in VASP, with the learned potential PET-MAD choosing the steps, 6 runs (124 atoms): 285 to 966 s each on 16 vCPUs (AMD EPYC, Intel Xeon).", "single points in r²SCAN+rVV10, then rev-vdW-DF2, then r²SCAN, then PBE0-D3(BJ), in VASP, 23 runs (4 to 124 atoms): 165 to 3,690 s each on 16 vCPUs (AMD EPYC, Intel Xeon).", "r²SCAN+rVV10 vibrations of the reacting atoms, by finite differences, in VASP, 24 runs (120 to 124 atoms): 875 to 3,588 s each on 16 vCPUs (AMD EPYC, Intel Xeon).", "r²SCAN+rVV10 single points with no spin, opposed spins and as a triplet, in VASP, 12 runs (124 atoms): 628 to 1,261 s each on 16 vCPUs (AMD EPYC, Intel Xeon).", "r²SCAN+rVV10 relaxation of the film once the gas is taken out, in VASP, with the learned potential PET-MAD choosing the steps, 6 runs (120 atoms): 276 to 626 s each on 16 vCPUs (AMD EPYC, Intel Xeon).", "r²SCAN+rVV10 single points with no spin, as a triplet and with opposed spins on the triplet's largest moments, in VASP, 2 runs (124 atoms): 1,446 to 1,575 s each on 16 vCPUs (AMD EPYC).", "r²SCAN+rVV10 relaxation and vibrations of the free gas, in VASP (4 atoms): 650 s on 16 vCPUs (Intel Xeon)."]}